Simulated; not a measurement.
{"material": "amorphous AlN", "defect": "S in place of N", "method": "These results are calculated by density functional theory, in the hybrid HSE06 unless a key names another functional. The film is modelled by 6 periodic cells, with no surface, which were chosen from 12 for a low energy and a wide gap. First the learned potential PET-MAD-S 1.6 quenched them from the melt at about 100 K/ps, with springs to keep hot anions from pairing. r²SCAN then aged each by keeping whichever of over 100 local disturbances lowered it, and r²SCAN+rVV10 relaxed it to zero stress. Plain r²SCAN then relaxed its atoms once more. Each site is a random N atom of a cell. The film only relaxes about the defect, and isn't melted or annealed with it, so an impurity that was there during growth may be bonded otherwise. Our plane-wave PAW DFT code relaxed each charge at fixed volume and spin, first in r²SCAN (500 eV) from distorted starts and from the neighbouring charges' structures, and then in HSE06 (450 eV) from the best of those, at the k-point (¼, ¼, ¼), with Γ too for the band edges. Spin–orbit coupling and zero-point motion are left out. Charged cells have Kumagai and Oba's correction, and vertical levels that of Gake et al., both in our own code, with the film's dielectric constants from perturbation theory in r²SCAN, at Γ in one to three of its cells.", "known_error": "In our tests, mostly on vacancies, H and main-group guests in oxides and nitrides, a site's thermodynamic level in HSE06 moved by 0.05 eV in VASP at the same structures (root mean square), by 0.2 in a cell four times as large, and by 0.2 with 60% more starts, which moved a mean of six sites by 0.1. Most hardly moved, and a few by 1 eV or more. Those starts moved HSE06's vertical levels by 0.4 eV, and formation energies in both HSE06 and r²SCAN by 0.2, apart from two sites in Si₃N₄. Where we compared them, HSE06's gaps of such cells lay from about 1.5 eV under measured ones (SiO₂ and AlN) to about 1 over (Nb₂O₅), so whether a level near an edge is in a real film's gap isn't settled.", "check_against_measurements": "We found no measured level of an identified defect in an amorphous nitride. In HSE06, eleven vertical levels in amorphous oxides were 0.9 eV from measured absorption, photoemission and detrapping energies (root mean square), which misses our bar of 0.6, though an absorption also has the attraction that these leave out. The error in a change was 1.2 eV, against 2.1 for predicting none. HSE06's thermodynamic levels in two silicate glasses failed against redox potentials in melts: under 80% of pairs were in order, and changes were worse than predicting none. A melt compensates each charge and these cells don't, and the errors follow the defect's charge, by about 1 eV for each unit.", "definitions": "A level is the Fermi level at which two relaxed charges are equal in energy, whatever barrier lies between them. A vertical level keeps the atoms of its first charge, and has no attraction between electron and hole. Each method's edges are its own highest filled and lowest empty levels of the same cell with nothing added. They can be tail states, and they and the film's own traps can lie on the miscoordinated atoms that a fast quench leaves. U is the level at which a charge gains an electron less that at which it loses one. It is given only at sites where every carrier is on or beside the defect, so its mean needn't be the difference of the mean levels. A carrier counts as spread if under about half of it lies in a sphere of 15 atoms' volume. So small a cell can't hold a shallow, hydrogen-like state. A state with no unpaired electron is spin-restricted. Each method has its own state of each charge, which is the lowest that it found, except that one with a spread carrier has to be 0.7 eV lower to count, and one with a carrier trapped elsewhere 0.5 eV. Charges that weren't tried can be lower, as the film itself can trap further carriers. A bond is any contact within 0.45 Å of the covalent radii's sum that no third atom bridges at over 80°. Formation energies have the Fermi level at the method's own valence edge, and exchange atoms with orthorhombic S₈ and N₂ molecules. They leave out what the glass itself gained, where undoing the defect shows a gain. An atom's spin or share is that in its Voronoi cell.", "charges_tried": ["+2", "+1", "0", "−1"], "site": "4 of 6", "place_angstrom": [6.7, 1.21, 10.29], "bonds_of_the_N_that_was_there_in_r2scan": "Al at 1.86, Al at 1.90, Al at 1.90, Al at 1.92 Å", "the_host_cells_atoms_by_number_of_bonds_in_r2scan": {"Al": {"3": 1, "4": 46, "5": 7}, "N": {"3": 2, "4": 48, "5": 4}}, "structure_before_relaxing_made_from_the_r2scan_host": {"lattice_angstrom": [[10.64, 0.032, 0.076], [0.032, 10.43, -0.013], [0.077, -0.012, 10.576]], "positions_angstrom": {"Al1": [0.08, 3.07, 1.51], "Al2": [3.07, 3.38, 2.06], "Al3": [7.61, 7.32, 9.14], "Al4": [1.9, 0.42, 2.37], "Al5": [6.91, 9.7, 7.5], "Al6": [1.07, 4.01, 9.24], "Al7": [3.05, 5.89, 10.3], "Al8": [10.5, 1.34, 9.67], "Al9": [6.31, 9.8, 10.33], "Al10": [8.02, 2.43, 0.24], "Al11": [1.27, 5.25, 1.97], "Al12": [1.9, 6.52, 4.48], "Al13": [4.07, 3.33, 9.37], "Al14": [9.0, 4.56, 8.73], "Al15": [5.57, 10.04, 2.49], "Al16": [0.2, 6.33, 6.88], "Al17": [3.34, 9.03, 0.44], "Al18": [6.84, 1.03, 5.59], "Al19": [6.19, 1.98, 8.67], "Al20": [9.83, 1.32, 5.18], "Al21": [0.32, 9.42, 4.92], "Al22": [7.14, 7.57, 1.67], "Al23": [8.48, 9.58, 3.5], "Al24": [8.55, 4.41, 5.58], "Al25": [6.03, 8.56, 4.52], "Al26": [3.07, 5.5, 7.19], "Al27": [9.64, 6.77, 3.81], "Al28": [3.93, 2.73, 6.53], "Al29": [3.9, 0.07, 8.43], "Al30": [5.58, 2.26, 0.91], "Al31": [10.1, 0.77, 2.19], "Al32": [7.27, 4.97, 2.44], "Al33": [9.98, 9.31, 7.76], "Al34": [0.58, 8.18, 1.86], "Al35": [7.62, 2.28, 3.06], "Al36": [5.61, 3.94, 4.78], "Al37": [4.65, 7.67, 8.6], "Al38": [6.13, 4.9, 7.8], "Al39": [1.31, 8.48, 9.44], "Al40": [6.55, 5.11, 10.47], "Al41": [1.56, 1.09, 7.09], "Al42": [4.76, 6.52, 5.56], "Al43": [9.36, 9.02, 0.22], "Al44": [3.12, 8.49, 3.56], "Al45": [0.72, 3.85, 6.39], "Al46": [4.42, 5.67, 2.53], "Al47": [8.21, 7.48, 5.93], "Al48": [4.45, 10.44, 5.56], "Al49": [2.36, 1.4, 10.29], "Al50": [4.65, 2.03, 3.53], "Al51": [9.65, 6.08, 0.57], "Al52": [1.67, 2.32, 4.13], "Al53": [2.36, 8.47, 6.65], "Al54": [8.63, 2.49, 7.47], "N55": [3.01, 5.25, 1.38], "N56": [9.71, 9.47, 2.03], "N57": [10.6, 0.18, 6.51], "N58": [4.95, 9.48, 0.95], "N59": [7.79, 4.22, 7.28], "N60": [4.72, 4.62, 6.38], "N61": [1.64, 5.47, 5.97], "N62": [10.68, 4.83, 8.02], "N63": [0.83, 1.36, 0.94], "N64": [3.75, 7.24, 6.98], "N65": [3.74, 6.7, 3.94], "N66": [1.8, 8.37, 4.89], "N67": [5.96, 6.11, 1.59], "N68": [8.29, 8.37, 7.62], "N69": [3.0, 1.65, 3.05], "N70": [4.53, 3.91, 3.27], "N71": [0.29, 4.58, 0.42], "N72": [9.78, 2.97, 5.95], "N73": [6.18, 9.81, 5.86], "N74": [5.14, 1.95, 5.31], "N75": [9.07, 2.22, 1.83], "N76": [2.22, 9.07, 2.0], "N77": [7.67, 8.48, 10.61], "N78": [9.43, 6.05, 5.59], "N79": [1.22, 3.64, 2.88], "N80": [6.49, 6.97, 5.33], "N81": [6.93, 3.66, 1.12], "N82": [2.08, 2.57, 5.98], "N83": [2.85, 4.7, 8.9], "N84": [5.98, 6.44, 8.87], "N85": [4.34, 1.9, 8.16], "N86": [7.38, 3.95, 4.11], "N87": [0.79, 7.99, 7.64], "N88": [1.35, 2.11, 8.81], "N89": [9.18, 2.68, 9.31], "N90": [6.01, 1.41, 2.54], "N91": [8.37, 5.76, 9.91], "N92": [7.35, 1.2, 7.38], "N93": [10.2, 10.01, 9.45], "N94": [0.72, 6.65, 3.0], "N95": [8.64, 6.3, 2.25], "N96": [5.84, 3.79, 9.25], "N97": [2.64, 10.11, 9.72], "N98": [5.47, 9.42, 8.65], "N99": [0.48, 0.73, 3.77], "N100": [3.13, 7.59, 9.82], "N101": [10.71, 7.64, 0.24], "N102": [3.04, 10.24, 6.79], "N103": [3.68, 2.52, 0.43], "N104": [9.35, 8.5, 4.69], "N105": [8.22, 0.94, 4.32], "N106": [6.93, 8.87, 2.96], "N107": [4.47, 9.58, 3.95], "S108": [6.7, 1.21, 10.29]}}, "gap_in_hse06_ev": 3.6, "gap_in_r2scan_ev": 2.86, "levels": [{"charges": "+2/+1", "above_valence_edge_in_hse06_ev": 0.07, "below_conduction_edge_in_hse06_ev": 3.53, "above_valence_edge_in_r2scan_ev": -0.38, "notes_on_hse06": ["Here a carrier lies mainly on the film's atoms beyond the defect's first neighbours at charge +2, in a trap that the film has anyway or that the defect made."]}, {"charges": "+1/0", "above_valence_edge_in_hse06_ev": 3.36, "below_conduction_edge_in_hse06_ev": 0.24, "above_valence_edge_in_r2scan_ev": 2.71, "notes_on_hse06": ["Here a carrier lies mainly on the film's atoms beyond the defect's first neighbours at charge 0, in a trap that the film has anyway or that the defect made."]}, {"charges": "0/−1", "above_valence_edge_in_hse06_ev": 2.58, "below_conduction_edge_in_hse06_ev": 1.02, "above_valence_edge_in_r2scan_ev": 2.07, "notes_on_hse06": ["Here a carrier lies mainly on the film's atoms beyond the defect's first neighbours at charge 0, in a trap that the film has anyway or that the defect made."]}, {"charges": "+1/−1", "above_valence_edge_in_hse06_ev": 2.97, "below_conduction_edge_in_hse06_ev": 0.63, "above_valence_edge_in_r2scan_ev": 2.39}], "states_in_hse06": [{"charge": "+2", "unpaired_electrons": 1, "carriers": "some trapped elsewhere in the film", "lowest_of_the_charges_tried_at_fermi_levels": "below 0.07 eV", "formation_energy_in_r2scan_ev": 0.48, "correction_included_in_hse06_ev": 0.9, "bonds_of_the_added_S": "Al at 2.23, Al at 2.27, Al at 2.28, Al at 2.31 Å", "atoms_with_most_spin": [{"atom": "N97", "spin": 0.48, "from_the_added_atom_angstrom": 3.9, "bonds": "Al at 1.78, Al at 1.81, Al at 1.83 Å"}, {"atom": "N58", "spin": 0.43, "from_the_added_atom_angstrom": 3.2, "bonds": "Al at 1.78, Al at 1.78, Al at 1.81 Å"}], "unpaired_electrons_tried_in_either_method": [1], "starts": {"HSE06": 2, "r²SCAN": 12}, "largest_force_ev_per_angstrom": 0.042, "relaxed_positions_of_atoms_that_moved_over_0.15_angstrom": {"Al8": [10.62, 1.27, 9.73], "Al9": [6.2, 9.37, 10.3], "Al10": [8.25, 2.7, 0.33], "Al19": [6.25, 2.22, 8.42], "Al29": [4.04, 0.17, 8.46], "Al30": [5.56, 2.53, 1.03], "Al39": [1.08, 8.17, 9.4], "Al49": [2.46, 1.56, 10.41], "N58": [4.9, 9.26, 1.01], "N93": [10.37, 9.89, 9.47], "N97": [3.13, 10.38, 10.0], "N100": [2.96, 7.65, 9.75], "N103": [3.73, 2.72, 0.46], "S108": [6.86, 1.07, 10.28]}}, {"charge": "+1", "unpaired_electrons": 0, "lowest_of_the_charges_tried_at_fermi_levels": "above 0.07 eV and below 2.97 eV", "formation_energy_in_r2scan_ev": 0.11, "correction_included_in_hse06_ev": 0.3, "bonds_of_the_added_S": "Al at 2.25, Al at 2.25, Al at 2.28, Al at 2.31 Å", "unpaired_electrons_tried_in_either_method": [0], "starts": {"HSE06": 1, "r²SCAN": 8}, "largest_force_ev_per_angstrom": 0.045, "relaxed_positions_of_atoms_that_moved_over_0.15_angstrom": {"Al9": [6.18, 9.34, 10.33], "Al10": [8.24, 2.72, 0.33], "Al19": [6.17, 2.12, 8.47], "Al30": [5.55, 2.46, 1.03], "N58": [4.92, 9.26, 1.03], "S108": [6.9, 1.03, 10.3]}}, {"charge": "0", "unpaired_electrons": 1, "carriers": "some trapped elsewhere in the film", "formation_energy_in_r2scan_ev": 2.82, "bonds_of_the_added_S": "Al at 2.24, Al at 2.25, Al at 2.29, Al at 2.31 Å", "atoms_with_most_spin": [{"atom": "Al7", "spin": 0.33, "from_the_added_atom_angstrom": 5.9, "bonds": "N at 1.81, N at 1.83, N at 1.93 Å"}, {"atom": "Al40", "spin": 0.18, "from_the_added_atom_angstrom": 4.2, "bonds": "N at 1.98, N at 1.99, N at 2.08, N at 2.12, N at 2.13 Å"}], "unpaired_electrons_tried_in_either_method": [1], "starts": {"HSE06": 3, "r²SCAN": 14}, "largest_force_ev_per_angstrom": 0.02, "relaxed_positions_of_atoms_that_moved_over_0.15_angstrom": {"Al7": [3.44, 5.78, 10.33], "Al9": [6.19, 9.34, 10.34], "Al10": [8.19, 2.77, 0.31], "Al19": [6.16, 2.05, 8.46], "Al30": [5.52, 2.45, 1.05], "Al39": [1.38, 8.26, 9.44], "Al40": [6.36, 5.17, 10.46], "N58": [4.92, 9.28, 1.03], "N77": [7.69, 8.33, 10.63], "N93": [10.05, 10.08, 9.44], "S108": [6.88, 1.03, 10.32]}}, {"charge": "−1", "unpaired_electrons": 0, "carriers": "on or beside the defect", "lowest_of_the_charges_tried_at_fermi_levels": "above 2.97 eV", "formation_energy_in_r2scan_ev": 4.89, "correction_included_in_hse06_ev": 0.01, "bonds_of_the_added_S": "Al at 2.24, Al at 2.24, Al at 2.25, Al at 2.34 Å", "shortest_new_or_shortened_unbridged_contacts_between_the_films_cations": ["Al10–Al31 at 2.56 Å"], "unpaired_electrons_tried_in_either_method": [0, 2], "starts": {"HSE06": 1, "r²SCAN": 30}, "largest_force_ev_per_angstrom": 0.021, "relaxed_positions_of_atoms_that_moved_over_0.15_angstrom": {"Al1": [0.23, 3.08, 1.69], "Al4": [1.7, 0.43, 2.45], "Al9": [6.19, 9.27, 10.3], "Al10": [8.29, 2.33, 0.1], "Al14": [8.91, 4.31, 8.51], "Al19": [6.49, 2.41, 8.18], "Al20": [9.72, 1.81, 4.32], "Al21": [0.28, 9.65, 5.04], "Al29": [4.04, 0.18, 8.46], "Al30": [5.58, 2.46, 0.93], "Al31": [9.77, 0.88, 1.61], "Al38": [6.02, 5.01, 7.8], "Al39": [1.2, 8.32, 9.46], "Al54": [9.24, 1.72, 7.19], "N57": [10.54, 0.3, 6.82], "N58": [4.99, 9.02, 1.04], "N59": [7.51, 4.09, 7.22], "N67": [6.04, 5.97, 1.59], "N72": [9.79, 2.96, 5.79], "N75": [9.39, 2.44, 2.59], "N77": [7.73, 8.29, 10.62], "N79": [1.39, 3.71, 2.98], "N81": [7.2, 3.51, 1.15], "N85": [4.52, 2.0, 8.03], "N89": [9.23, 2.51, 9.01], "N91": [8.41, 5.59, 9.8], "N92": [7.5, 1.11, 7.24], "N93": [10.4, 9.83, 9.55], "N97": [2.91, 10.27, 9.82], "N99": [0.61, 0.75, 3.98], "N105": [8.11, 0.91, 4.22], "S108": [6.64, 1.03, 10.07]}}]}